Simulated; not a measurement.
{"formula": "MnCo5Pt6", "space_group": "P2/m", "property": "orbital make-up of the electronic states", "method": {"name": "r²SCAN, with Löwdin's projections of the states", "program": "our DFT code", "known_error": "In our tests on 61 crystals, our DFT code and VASP agreed within 0.05 eV on a centre and 1 point on a share nine times in ten, but another choice of orbitals often changes a share by 10 to 60% of itself, and typically moves a centre by 0.1 eV, or by 0.3 for an early metal's d and 0.7 for a metal's p."}, "notes": ["Our DFT code projects the states on free atoms' orbitals, made orthogonal by Löwdin's method, and our own script averages over energy, so counts and shares are approximate.", "A shell's centre is the mean energy of the middle 80% of its filled states, over all its element's atoms, and its marks are the means around their 10% and 90% points. Its count includes its share of the bonds, so a formally empty shell has one too.", "Energies are from the Fermi level, and states are counted down to −12 eV. A shell may have gaps between its marks, so its centre is a mean and needn't be a level. Weight in a distant band can pull a mark far out, and the centre too.", "Densities of states are of both spins, and are converged to about 5%, except beside narrow peaks and in dips. Those at the Fermi level are averaged over about 0.1 eV, so beside a steep edge they take in its tail.", "The rest of the states lies in shells that aren't named, such as most elements' outer s, or in no orbital, as between the atoms. Most metals' empty p shells aren't projected on, so their neighbours' counts and shares take in part of that weight.", "These states are calculated without spin–orbit coupling, which would split Pt 5d.", "The remaining notes are on the crystal's structure and ground state.", "r²SCAN puts the magnetic metals Cr, Fe and Co too low in energy beside many of their compounds, so one that has been made can seem unstable, most of all where that element is among its competing phases.", "r²SCAN can give a metal moments that are too large, or that the real one lacks, and can choose the wrong order."], "structure": {"cell": {"a": 4.606, "b": 5.417, "c": 6.58, "beta": 91.72}, "sites": [["Mn", "1a", 0, 0, 0], ["Co", "1b", 0, 0.5, 0], ["Co", "2m", 0.3308, 0, 0.6697], ["Co", "2n", 0.3234, 0.5, 0.6748], ["Pt", "2j", 0.5, 0.2526, 0], ["Pt", "4o", 0.1755, 0.2523, 0.3386]], "relaxed_in": "r²SCAN", "starting_structure": "a calculated one from the Alexandria database"}, "values": {"filled_shells": {"Mn 3d": {"electrons_per_atom": 5.6, "centre_eV": -2.68, "lower_mark_eV": -5.2, "upper_mark_eV": -0.9}, "Co 3d": {"electrons_per_atom": 7.6, "centre_eV": -2.8, "lower_mark_eV": -5.2, "upper_mark_eV": -0.7}, "Pt 5d": {"electrons_per_atom": 9.0, "centre_eV": -3.71, "lower_mark_eV": -6.0, "upper_mark_eV": -1.2}}, "states_at_the_fermi_level_per_eV_per_atom": 0.61, "mean_states_per_eV_per_atom_in_ranges_from_the_fermi_level": {"−1.5 to 0 eV": 1.16, "−0.3 to 0 eV": 0.66, "0 to 0.3 eV": 0.62, "0 to 1.5 eV": 0.79}, "shares_at_the_fermi_level_percent": {"Co 3d": 57, "Pt 5d": 24, "Mn 3d": 3, "the rest": 15}, "states_at_the_fermi_level_per_eV_per_atom_of_its_element": {"Mn 3d": 0.23, "Co 3d": 0.84, "Pt 5d": 0.3}}, "ground_state": {"method": "r²SCAN", "program": "our DFT code", "energy_above_hull_meV_per_atom": 32, "magnetic_order": "ferromagnetic"}, "notes_on_the_results": {"notes": ["Within 1.5 eV of the Fermi level the density of states, per eV and atom and averaged over about 0.1 eV, is highest (1.66) at −1.20 eV. Within 1.5 eV of the Fermi level it is lowest (0.49) at the upper end of that range."]}, "run_times": {"this_property": ["Our DFT code, r²SCAN single point with density of states (12 atoms, 336 k-points, 1,680-point k-mesh for the density of states, spin-polarised): 17 min on 16 vCPUs (AMD EPYC)."]}}